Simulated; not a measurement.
{"material": "Au(001) on HfSiO₄(101) (zircon structure)", "family": "metal films on oxides and halides", "design": {"metal": "Au(001)", "substrate": "HfSiO4(101)"}, "interface": "Au(001) on HfSiO₄(101) (zircon structure)", "metal_structure": "fcc", "model": "A clean film on a clean face, at 0 K. It is strained to a common cell with at least six of its atoms to a layer, and never to a smaller one or a multiple of that, even where the two lattices match, so it usually meets the face at many different sites. The work of adhesion is the work to part them, or twice the metal's surface energy if that is less. The contact angle follows from it by the Young–Dupré equation.", "method": "r²SCAN+rVV10 with PAW at 450 eV, in the DFT code. The learned potential PET-MAD searched for the face's reconstruction and the film's placing, and DFT relaxed the lowest that it found, with the ceramic's lower half held and the film's outer layers rigid. There is no dipole correction. Each material's crystal and surface energy, and an insulator's band edges, were calculated once beforehand, and aren't among this design's timed runs.", "check_against_measurements": {"summary": "The work of adhesion was compared with published wetting, mostly read at second hand (Harding 1970, Ogino 1973, Li 1992, Gladkikh 2015, and others). Nearly all is of liquid drops, whose works were divided by 0.78, the median ratio of the liquids' measured tensions to the calculated surface energies. On 46 pairs, changes were 0.73 J/m² off, against 0.84 for predicting none, but changes of substrate alone were no better than predicting none, and Fe, Co and Ni on silica came out about 1 J/m² too low. So the least change is supported only for a change of metal. A single contact angle, fitted to all pairs, does better, at 0.60. Pairs that reacted in the laboratory were left out, though some are allowed here, such as Ti on MgO. The angle was not scored, and the height and the barrier are unchecked. Three pairs that were found later, on Y₂O₃ and BaTiO₃, were missed by 0.4 to 0.6 J/m², and leave those figures nearly as they are. Only 16 of the listed crystals were compared, so the rest are unchecked, as are films of Sb, Bi and compounds.", "properties": {"work of adhesion": {"bar": "missed, with an error in a change of 0.73 J/m² where at most 0.45 was allowed, and 73% of signs right where 80% were needed", "least_change_taken_as_resolved": "0.8 J/m²"}}, "failed": {"a work of adhesion's change between two substrates": "an error in a change of 0.68 J/m², against a bar of 0.45 and 0.60 for predicting no change"}}, "work_of_adhesion_J_per_m2": 0.95, "work_to_part_J_per_m2": 0.95, "work_to_part_before_sides_relax_J_per_m2": 1.05, "work_to_part_by_PET_MAD_J_per_m2": 0.49, "given_back_as_sides_relax_J_per_m2": {"film": 0.02, "ceramic": 0.08}, "contact_angle_degrees": 109, "metal_surface_energy_J_per_m2": 1.39, "ceramic_surface_energy_mean_of_both_faces_J_per_m2": 2.01, "first_layer_above_highest_ceramic_atom_angstrom": 2.45, "first_layer_to_nearest_ceramic_atom": {"Au–Hf": {"least_angstrom": 2.76, "mean_angstrom": 3.29, "film_atoms": 14, "film_atoms_near_the_least": 7, "near_means_within_angstrom": 0.35}, "Au–O": {"least_angstrom": 2.47, "mean_angstrom": 2.89, "film_atoms": 14, "film_atoms_near_the_least": 6, "near_means_within_angstrom": 0.35}, "Au–Si": {"least_angstrom": 3.28, "mean_angstrom": 3.88, "film_atoms": 14, "film_atoms_near_the_least": 4, "near_means_within_angstrom": 0.35}}, "in_the_top_angstrom_of_a_cell_of_the_bare_face": "4 O, 1 Hf and 1 Si", "area_angstrom2": 116.5, "film_principal_strains": [0.046, -0.0536], "angle_as_laid_between_film_shortest_in_plane_bond_and_face_shortest_repeat_degrees": 0.0, "k_mesh": [5, 1, 1], "electron_barrier_with_HSE06_edges_eV": 4.4, "ceramic_HSE06_gap_on_its_mesh_eV": 7.3, "barrier_range_over_the_middle_atoms_eV": 0.82, "barrier_definition": "The bulk's HSE06 conduction edge, lined up on the electrostatic potential at the slab's middle atoms, less the slab's r²SCAN+rVV10 Fermi level. The range is the span of those atoms' line-ups. That span is between single sites of a thin, relaxed slab, and isn't the mean's error. In 173 test designs the innermost atoms alone moved the mean by at most about 0.25 eV.", "bulk_HSE06_and_r2SCAN_edges_seconds_on_16_CPUs": 36, "structure_relaxed_by_PET_MAD": {"cell_angstrom": [[5.518, 0.0, 0.0], [-0.927, 21.111, 0.0], [0.0, 0.0, 27.057]], "elements": ["Hf", "Hf", "Hf", "Hf", "O", "O", "O", "O", "O", "O", "O", "O", "O", "O", "O", "O", "O", "O", "O", "O", "Si", "Si", "Si", "Si", "Si", "Si", "Si", "Si", "O", "O", "O", "O", "O", "O", "O", "O", "O", "O", "O", "O", "O", "O", "O", "O", "Hf", "Hf", "Hf", "Hf", "Hf", "Hf", "Hf", "Hf", "O", "O", "O", "O", "O", "O", "O", "O", "O", "O", "O", "O", "O", "O", "O", "O", "Si", "Si", "Si", "Si", "Si", "Si", "Si", "Si", "O", "O", "O", "O", "O", "O", "O", "O", "O", "O", "O", "O", "O", "O", "O", "O", "Hf", "Hf", "Hf", "Hf", "Au", "Au", "Au", "Au", "Au", "Au", "Au", "Au", "Au", "Au", "Au", "Au", "Au", "Au", "Au", "Au", "Au", "Au", "Au", "Au", "Au", "Au", "Au", "Au", "Au", "Au", "Au", "Au", "Au", "Au", "Au", "Au", "Au", "Au", "Au", "Au", "Au", "Au", "Au", "Au", "Au", "Au", "Au", "Au", "Au", "Au", "Au", "Au", "Au", "Au", "Au", "Au", "Au", "Au", "Au", "Au"], "positions_angstrom": [[0.787, 1.461, 5.626], [4.694, 6.739, 5.626], [3.083, 12.017, 5.626], [1.471, 17.295, 5.626], [1.772, 3.197, 5.501], [0.16, 8.475, 5.501], [4.068, 13.753, 5.501], [2.456, 19.031, 5.501], [3.321, 5.29, 5.5], [1.71, 10.568, 5.5], [0.098, 15.846, 5.5], [4.933, 0.012, 5.5], [4.683, 2.662, 5.895], [3.071, 7.94, 5.895], [1.46, 13.218, 5.895], [-0.152, 18.496, 5.895], [2.343, 0.309, 6.289], [0.731, 5.587, 6.289], [4.638, 10.865, 6.289], [3.027, 16.143, 6.289], [2.073, 4.594, 6.246], [0.462, 9.872, 6.246], [4.368, 15.15, 6.246], [2.757, 20.428, 6.246], [4.738, 2.62, 7.476], [3.127, 7.898, 7.476], [1.516, 13.176, 7.476], [-0.096, 18.454, 7.476], [0.556, 1.631, 7.64], [4.463, 6.909, 7.64], [2.851, 12.187, 7.64], [1.24, 17.465, 7.64], [2.191, 4.507, 7.919], [0.579, 9.785, 7.919], [4.486, 15.063, 7.919], [2.875, 20.34, 7.919], [3.47, 2.039, 8.279], [1.858, 7.317, 8.279], [0.247, 12.595, 8.279], [4.154, 17.873, 8.279], [4.924, 4.003, 8.279], [3.313, 9.281, 8.279], [1.701, 14.559, 8.279], [0.09, 19.837, 8.279], [2.064, 0.515, 8.593], [0.452, 5.793, 8.593], [4.359, 11.071, 8.593], [2.748, 16.349, 8.593], [3.147, 3.801, 9.655], [1.528, 9.081, 9.657], [-0.08, 14.358, 9.654], [3.823, 19.633, 9.657], [0.309, 0.296, 10.009], [4.207, 5.583, 10.009], [2.594, 10.853, 10.0], [0.993, 16.131, 10.0], [1.767, 2.254, 10.012], [0.151, 7.53, 10.01], [4.057, 12.81, 9.997], [2.432, 18.099, 10.007], [1.43, 5.046, 10.332], [-0.195, 10.323, 10.34], [3.734, 15.636, 10.339], [2.123, 20.902, 10.34], [4.667, 2.687, 10.661], [3.048, 7.983, 10.663], [1.437, 13.24, 10.63], [-0.197, 18.503, 10.659], [0.469, 1.697, 10.802], [4.365, 6.988, 10.801], [2.758, 12.257, 10.787], [1.138, 17.531, 10.797], [1.568, 4.976, 11.986], [-0.067, 10.266, 11.998], [3.846, 15.521, 11.995], [2.231, 20.803, 11.999], [2.902, 4.006, 11.969], [1.255, 9.277, 11.987], [-0.342, 14.55, 11.961], [3.554, 19.819, 11.982], [0.534, 1.646, 12.398], [4.426, 6.951, 12.396], [2.825, 12.21, 12.377], [1.196, 17.473, 12.39], [0.327, 4.306, 12.762], [4.179, 9.63, 12.777], [2.582, 14.873, 12.735], [0.95, 20.153, 12.718], [3.422, 1.099, 12.744], [1.789, 6.401, 12.69], [0.195, 11.67, 12.715], [4.097, 16.907, 12.791], [4.429, 2.859, 12.739], [2.787, 8.141, 12.746], [1.198, 13.415, 12.708], [-0.431, 18.68, 12.739], [0.722, 19.253, 15.373], [0.823, 16.235, 15.285], [0.903, 13.238, 15.481], [1.142, 10.19, 15.312], [1.262, 7.252, 15.282], [1.222, 4.195, 15.295], [0.453, 22.306, 15.269], [3.483, 19.337, 15.321], [3.576, 16.339, 15.255], [3.672, 13.195, 15.334], [3.895, 10.196, 15.196], [4.025, 7.123, 15.34], [3.971, 4.179, 15.333], [3.221, 22.311, 15.315], [1.976, 20.794, 17.418], [2.133, 17.764, 17.381], [2.27, 14.804, 17.392], [2.384, 11.688, 17.403], [2.559, 8.713, 17.376], [2.619, 5.69, 17.404], [2.7, 2.669, 17.389], [-0.779, 20.81, 17.394], [-0.633, 17.755, 17.4], [-0.524, 14.779, 17.395], [-0.402, 11.646, 17.401], [-0.213, 8.692, 17.374], [-0.118, 5.689, 17.407], [-0.046, 2.68, 17.394], [0.661, 19.266, 19.507], [0.793, 16.25, 19.507], [0.926, 13.234, 19.507], [1.058, 10.218, 19.507], [1.191, 7.203, 19.507], [1.323, 4.187, 19.507], [0.528, 22.282, 19.507], [3.42, 19.266, 19.507], [3.552, 16.25, 19.507], [3.685, 13.234, 19.507], [3.817, 10.218, 19.507], [3.95, 7.203, 19.507], [4.082, 4.187, 19.507], [3.287, 22.282, 19.507], [1.974, 20.774, 21.557], [2.107, 17.758, 21.557], [2.239, 14.742, 21.557], [2.372, 11.726, 21.557], [2.504, 8.711, 21.557], [2.637, 5.695, 21.557], [2.769, 2.679, 21.557], [-0.785, 20.774, 21.557], [-0.653, 17.758, 21.557], [-0.52, 14.742, 21.557], [-0.388, 11.726, 21.557], [-0.255, 8.711, 21.557], [-0.123, 5.695, 21.557], [0.01, 2.679, 21.557]]}, "structure_relaxed_by_DFT": {"cell_angstrom": [[5.518, 0.0, 0.0], [-0.927, 21.111, 0.0], [0.0, 0.0, 27.057]], "elements": ["Hf", "Hf", "Hf", "Hf", "O", "O", "O", "O", "O", "O", "O", "O", "O", "O", "O", "O", "O", "O", "O", "O", "Si", "Si", "Si", "Si", "Si", "Si", "Si", "Si", "O", "O", "O", "O", "O", "O", "O", "O", "O", "O", "O", "O", "O", "O", "O", "O", "Hf", "Hf", "Hf", "Hf", "Hf", "Hf", "Hf", "Hf", "O", "O", "O", "O", "O", "O", "O", "O", "O", "O", "O", "O", "O", "O", "O", "O", "Si", "Si", "Si", "Si", "Si", "Si", "Si", "Si", "O", "O", "O", "O", "O", "O", "O", "O", "O", "O", "O", "O", "O", "O", "O", "O", "Hf", "Hf", "Hf", "Hf", "Au", "Au", "Au", "Au", "Au", "Au", "Au", "Au", "Au", "Au", "Au", "Au", "Au", "Au", "Au", "Au", "Au", "Au", "Au", "Au", "Au", "Au", "Au", "Au", "Au", "Au", "Au", "Au", "Au", "Au", "Au", "Au", "Au", "Au", "Au", "Au", "Au", "Au", "Au", "Au", "Au", "Au", "Au", "Au", "Au", "Au", "Au", "Au", "Au", "Au", "Au", "Au", "Au", "Au", "Au", "Au"], "positions_angstrom": [[0.787, 1.461, 5.626], [4.694, 6.739, 5.626], [3.083, 12.017, 5.626], [1.471, 17.295, 5.626], [1.772, 3.197, 5.501], [0.16, 8.475, 5.501], [4.068, 13.753, 5.501], [2.456, 19.031, 5.501], [3.321, 5.29, 5.5], [1.71, 10.568, 5.5], [0.098, 15.846, 5.5], [4.933, 0.012, 5.5], [4.683, 2.662, 5.895], [3.071, 7.94, 5.895], [1.46, 13.218, 5.895], [-0.152, 18.496, 5.895], [2.343, 0.309, 6.289], [0.731, 5.587, 6.289], [4.638, 10.865, 6.289], [3.027, 16.143, 6.289], [2.073, 4.594, 6.246], [0.462, 9.872, 6.246], [4.368, 15.15, 6.246], [2.757, 20.428, 6.246], [4.738, 2.62, 7.476], [3.127, 7.898, 7.476], [1.516, 13.176, 7.476], [-0.096, 18.454, 7.476], [0.556, 1.631, 7.64], [4.463, 6.909, 7.64], [2.851, 12.187, 7.64], [1.24, 17.465, 7.64], [2.191, 4.507, 7.919], [0.579, 9.785, 7.919], [4.486, 15.063, 7.919], [2.875, 20.34, 7.919], [3.47, 2.039, 8.279], [1.858, 7.317, 8.279], [0.247, 12.595, 8.279], [4.154, 17.873, 8.279], [4.924, 4.003, 8.279], [3.313, 9.281, 8.279], [1.701, 14.559, 8.279], [0.09, 19.837, 8.279], [2.064, 0.515, 8.593], [0.452, 5.793, 8.593], [4.359, 11.071, 8.593], [2.748, 16.349, 8.593], [3.151, 3.8, 9.651], [1.531, 9.079, 9.65], [-0.076, 14.355, 9.65], [3.826, 19.632, 9.653], [0.31, 0.296, 10.01], [4.207, 5.583, 10.007], [2.597, 10.852, 10.001], [0.992, 16.131, 9.998], [1.768, 2.257, 10.014], [0.15, 7.533, 10.006], [4.056, 12.814, 9.995], [2.431, 18.102, 10.007], [1.429, 5.049, 10.333], [-0.192, 10.33, 10.332], [3.734, 15.64, 10.339], [2.126, 20.911, 10.338], [4.67, 2.689, 10.658], [3.046, 7.98, 10.654], [1.437, 13.238, 10.627], [-0.2, 18.501, 10.653], [0.471, 1.697, 10.802], [4.366, 6.989, 10.797], [2.76, 12.257, 10.786], [1.137, 17.531, 10.793], [1.575, 4.986, 11.984], [-0.064, 10.27, 11.987], [3.846, 15.518, 11.992], [2.232, 20.806, 11.995], [2.912, 4.018, 11.972], [1.251, 9.275, 11.983], [-0.341, 14.55, 11.968], [3.553, 19.822, 11.986], [0.532, 1.651, 12.401], [4.42, 6.952, 12.395], [2.83, 12.214, 12.379], [1.19, 17.474, 12.39], [0.347, 4.3, 12.777], [4.173, 9.636, 12.752], [2.581, 14.872, 12.735], [0.945, 20.158, 12.707], [3.426, 1.107, 12.744], [1.786, 6.414, 12.689], [0.207, 11.667, 12.713], [4.1, 16.904, 12.795], [4.431, 2.87, 12.734], [2.788, 8.152, 12.734], [1.2, 13.412, 12.706], [-0.431, 18.682, 12.733], [0.719, 19.293, 15.318], [0.839, 16.274, 15.197], [0.908, 13.254, 15.45], [1.144, 10.184, 15.215], [1.233, 7.23, 15.212], [1.183, 4.163, 15.203], [0.414, 22.307, 15.144], [3.483, 19.303, 15.269], [3.594, 16.313, 15.168], [3.678, 13.216, 15.25], [3.895, 10.185, 15.141], [3.995, 7.132, 15.278], [3.934, 4.166, 15.297], [3.179, 22.272, 15.238], [1.98, 20.794, 17.33], [2.137, 17.762, 17.297], [2.275, 14.826, 17.294], [2.386, 11.689, 17.305], [2.557, 8.716, 17.282], [2.596, 5.678, 17.31], [2.67, 2.648, 17.293], [-0.775, 20.83, 17.304], [-0.624, 17.744, 17.303], [-0.522, 14.797, 17.304], [-0.402, 11.642, 17.306], [-0.206, 8.694, 17.284], [-0.138, 5.683, 17.31], [-0.068, 2.665, 17.294], [0.662, 19.267, 19.374], [0.795, 16.251, 19.374], [0.927, 13.236, 19.374], [1.06, 10.22, 19.374], [1.192, 7.204, 19.374], [1.325, 4.188, 19.374], [0.53, 22.283, 19.374], [3.421, 19.267, 19.374], [3.554, 16.251, 19.374], [3.686, 13.236, 19.374], [3.819, 10.22, 19.374], [3.951, 7.204, 19.374], [4.084, 4.188, 19.374], [3.289, 22.283, 19.374], [1.976, 20.775, 21.424], [2.108, 17.76, 21.424], [2.24, 14.744, 21.424], [2.373, 11.728, 21.424], [2.506, 8.712, 21.424], [2.638, 5.696, 21.424], [2.77, 2.68, 21.424], [-0.784, 20.775, 21.424], [-0.651, 17.76, 21.424], [-0.519, 14.744, 21.424], [-0.386, 11.728, 21.424], [-0.254, 8.712, 21.424], [-0.121, 5.696, 21.424], [0.011, 2.68, 21.424]]}, "run_times": ["search of a film's placings with PET-MAD (152 atoms): 74 s on 16 vCPUs (Intel Xeon).", "r²SCAN+rVV10 relaxation of a slab, 5 runs (56 to 152 atoms): 76 to 228 s each on 16 vCPUs (AMD EPYC, Intel Xeon).", "r²SCAN+rVV10 levels of a slab (152 atoms): 100 s on 16 vCPUs (AMD EPYC)."]}